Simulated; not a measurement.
{"formula": "RbNaMoS4", "space_group": "P2_1/m", "property": "electric field gradients and quadrupole couplings", "method": {"name": "r²SCAN+rVV10", "program": "dft", "known_error": "In our tests on 74 crystals, 83 quadrupole couplings of various elements lay typically 10% from the measured ones, and within 25% four times in five, though small ones can be far off."}, "notes": ["The gradients are for atoms at rest. Vzz is the tensor's principal value of largest size. A coupling is the size of eQVzz/h, for the isotope's tabulated quadrupole moment Q (Stone, IAEA, INDC(NDS)-0833, 2021). A site's number counts its element's sites in the structure's order.", "The remaining notes are on the crystal's structure and ground state.", "The gap in r²SCAN+rVV10 is typically 20 to 30% too narrow, by our tests."], "caution": "Some of these results are doubtful; see the notes after them.", "values": {"sites": {"Rb": {"Vzz_1e21_V_per_m2": -1.9, "asymmetry": 0.72, "isotope": "87Rb", "quadrupole_coupling_size_MHz": 6.13, "highest_NQR_line_MHz": 3.32}, "Na": {"Vzz_1e21_V_per_m2": 0.5, "asymmetry": 0.46, "Vzz_axis": "along b", "isotope": "23Na", "quadrupole_coupling_size_MHz": 1.26, "highest_NQR_line_MHz": 0.651}, "Mo": {"Vzz_1e21_V_per_m2": 1.89, "asymmetry": 0.61, "isotope": "95Mo", "quadrupole_coupling_size_MHz": 1.01, "highest_NQR_line_MHz": 0.284}, "S1": {"Vzz_1e21_V_per_m2": 0.76, "asymmetry": 0.01, "isotope": "33S", "quadrupole_coupling_size_MHz": 1.28, "highest_NQR_line_MHz": 0.639}, "S2": {"Vzz_1e21_V_per_m2": 1.51, "asymmetry": 0.17, "isotope": "33S", "quadrupole_coupling_size_MHz": 2.54, "highest_NQR_line_MHz": 1.27}, "S3": {"Vzz_1e21_V_per_m2": -1.36, "asymmetry": 0.94, "isotope": "33S", "quadrupole_coupling_size_MHz": 2.29, "highest_NQR_line_MHz": 1.3}}}, "structure": {"cell": {"a": 6.498, "b": 6.86, "c": 9.016, "beta": 108.7}, "sites": [["Rb", "2e", 0.2168, 0.25, 0.4264], ["Na", "2e", 0.2723, 0.25, 0.9556], ["Mo", "2e", 0.7016, 0.25, 0.8155], ["S", "2e", 0.8983, 0.25, 0.0609], ["S", "2e", 0.9021, 0.25, 0.6597], ["S", "4f", 0.5132, 0.0045, 0.2311]], "relaxed_in": "r²SCAN+rVV10", "starting_structure": "a calculated one from the Alexandria database"}, "ground_state": {"method": "r²SCAN+rVV10", "program": "dft", "energy_above_hull_meV_per_atom": 33, "magnetic_order": "none"}, "notes_on_the_results": {"notes": ["Where the asymmetry is near 1, Vzz's sign and axis say little."]}, "run_times": {"this_property": ["r²SCAN+rVV10 single point with electric field gradients (14 atoms, 96 k-points): 14 s on 16 vCPUs (Intel Xeon)."]}}